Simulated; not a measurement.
{"formula": "BaYb2Si3O10", "space_group": "P2_1/m", "property": "refractive index and optical absorption", "method": {"name": "r²SCAN by independent particles, moved to HSE06's gap, without excitons, local fields, phonons or spin–orbit coupling", "program": "dft", "known_error": "We have no test on compounds of ytterbium, and in our tests on 54 other crystals with direct gaps over 1.2 eV, it missed the refractive index measured below the gap by 3% on average."}, "notes": ["Spin–orbit coupling, which is left out, splits a partly filled f shell, and may change the gap and this spectrum markedly.", "The onsets share the error of HSE06's gap. We have no test on such magnets, and in our tests on 44 magnetic insulators of 3d metals HSE06 missed the measured gap by 0.7 eV on average.", "Coordinates of k are in the reciprocal axes of the conventional cell.", "The remaining notes are on the crystal's structure and ground state.", "r²SCAN binds trivalent Yb too weakly, by about 0.6 eV for each Yb atom beyond its usual error, and divalent YbCl₂ by 0.4, in our tests against measurement. It also puts Yb's filled 4f levels too high, which narrows the gap of a compound of divalent Yb or closes it.", "Beside the open 4f shell of trivalent Ce, Eu or Yb, the gap in r²SCAN usually opens at the 4f levels, and was 4 to 8 times too narrow in our tests on five oxides.", "With spin–orbit coupling a gap in r²SCAN is usually too narrow, so it needn't be nearer the real one than the gap without.", "r²SCAN can choose the wrong magnetic order, or give one to a crystal that really has none."], "caution": "Some of these results are doubtful; see the notes after them.", "values": {"refractive_index_at_long_wavelengths": 1.65, "electronic_permittivity": 2.72, "refractive_index_at_589_nm": 1.66, "refractive_index_at_589_nm_by_polarisation": {"along b": 1.65, "nearly perpendicular to the bc plane": 1.66, "at 8° from c": 1.68}, "birefringence_at_long_wavelengths": 0.025, "birefringence_at_589_nm": 0.027, "abbe_number": 82, "onset_of_direct_absorption_at_1_per_μm_eV": 4.85, "onset_above_band_gap_eV": 0.02, "onset_of_direct_absorption_at_10_per_μm_eV": 10.56, "direct_absorption_at_589_nm_per_μm": 0, "efficiency_of_an_ideal_solar_cell_0.5_μm_thick_by_direct_absorption_percent": 0.0}, "structure": {"cell": {"a": 5.387, "b": 12.106, "c": 6.797, "beta": 106.64}, "sites": [["Ba", "2e", 0.2392, 0.25, 0.4829], ["Yb", "4f", 0.1557, 0.5998, 0.18], ["Si", "2e", 0.4197, 0.25, 0.0143], ["Si", "4f", 0.3047, 0.5589, 0.7107], ["O", "2e", 0.1248, 0.25, 0.8666], ["O", "2e", 0.6349, 0.25, 0.8908], ["O", "4f", 0.1038, 0.5486, 0.8515], ["O", "4f", 0.1596, 0.6195, 0.4973], ["O", "4f", 0.4379, 0.0574, 0.6909], ["O", "4f", 0.453, 0.1422, 0.1653]], "relaxed_in": "r²SCAN", "starting_structure": "a measured one from the Crystallography Open Database"}, "ground_state": {"method": "r²SCAN", "program": "dft", "energy_above_hull_meV_per_atom": 0, "magnetic_order": "antiferromagnetic"}, "notes_on_the_results": {"notes": ["The shift to HSE06's gap, of 3.88 eV, is probably set by d or f levels. It would then be false for the other transitions, and this spectrum far from the real one.", "Every transition is moved up by 3.88 eV, which makes the least direct gap 4.84 eV, as in HSE06. That is also its band gap, to within 0.02 eV.", "The transition across r²SCAN's least direct gap, at the zone-boundary point k = (0.5, 0, 0), is forbidden or nearly so: its Kane energy 2|p|²/m is under 0.01 eV. No transition at that point up to 3.0 eV higher has a mean Kane energy of 1 eV.", "The polarisations' onsets lie close together: their spread, from where one reaches 1 per μm to where all do, is 0.04 eV.", "Up to 12 eV, the mean ε₂, smoothed, has a peak of 0.31 at 5.4 eV.", "The shift exceeds the gap that it corrects, so the strength of the absorption near the edge is uncertain. Where that absorption is strong, the index is uncertain too, even at long wavelengths. In a magnet one shift for all transitions is crude, and those within an ion's own shell, which colour many such crystals, are missing. r²SCAN misplaces the f levels of Yb, so the transitions from or to them are unreliable."]}, "run_times": {"this_property": ["HSE06 single point with band energies (32 atoms, 18 k-points, bands at 6 k-points, spin-polarised): 44 min on 16 vCPUs (AMD EPYC).", "r²SCAN single point with independent-particle optics, 2 runs (32 atoms, 105 k-points, spin-polarised): 6.6 min (1 k-point for the optics, 71 empty bands) and 21 min (123 empty bands) on 16 vCPUs (AMD EPYC).", "Together these used 19 vCPU-hours."]}}